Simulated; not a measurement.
{"formula": "KBr", "space_group": "Pm-3m", "property": "orbital make-up of the electronic states", "method": {"name": "r²SCAN+rVV10, with Löwdin's projections of the states", "program": "our DFT code", "known_error": "In our tests on 61 crystals, our DFT code and VASP agreed within 0.05 eV on a centre and 1 point on a share nine times in ten, but another choice of orbitals often changes a share by 10 to 60% of itself, and typically moves a centre by 0.1 eV, or by 0.3 for an early metal's d and 0.7 for a metal's p."}, "notes": ["Our DFT code projects the states on free atoms' orbitals, made orthogonal by Löwdin's method, and our own script averages over energy, so counts and shares are approximate.", "A shell's centre is the mean energy of the middle 80% of its filled states, over all its element's atoms, and its marks are the means around their 10% and 90% points. Its count includes its share of the bonds, so a formally empty shell has one too.", "Energies are from the valence-band top, and states are counted down to −17 eV. A shell may have gaps between its marks, so its centre is a mean and needn't be a level. Weight in a distant band can pull a mark far out, and the centre too.", "The shares of the highest filled and the lowest empty state are means over any states that are degenerate with them. Those within 0.3 eV can differ, since a flatter band nearby can outweigh that state.", "These states are calculated without spin–orbit coupling, which would split Br 4p.", "The remaining notes are on the crystal's structure and ground state.", "A real form can lie above another if it is made at high pressure or temperature. DFT can also misrank two forms, as r²SCAN puts rutile above anatase, and hcp Co above bcc.", "The gap of a halide in r²SCAN+rVV10 is typically 25 to 35% too narrow, by our tests."], "caution": "Some of these results are doubtful; see the notes after them.", "values": {"filled_shells": {"K 3p": {"electrons_per_atom": 6.0, "centre_eV": -12.28, "lower_mark_eV": -12.5, "upper_mark_eV": -12.1}, "Br 4p": {"electrons_per_atom": 5.8, "centre_eV": -1.02, "lower_mark_eV": -1.7, "upper_mark_eV": -0.3}}, "shares_within_0.3_eV_of_the_valence_band_top_percent": {"Br 4p": 99, "the rest": 1}, "shares_within_0.3_eV_of_the_conduction_band_bottom_percent": {"Br 4p": 2, "the rest": 98}, "shares_of_the_highest_filled_state_percent": {"Br 4p": 100}, "shares_of_the_lowest_empty_state_percent": {"the rest": 100}}, "structure": {"cell": {"a": 3.931}, "sites": [["K", "1a", 0, 0, 0], ["Br", "1b", 0.5, 0.5, 0.5]], "relaxed_in": "r²SCAN+rVV10", "starting_structure": "a calculated one from the Materials Project"}, "ground_state": {"method": "r²SCAN+rVV10", "program": "our DFT code", "energy_above_hull_meV_per_atom": 33, "magnetic_order": "none"}, "notes_on_the_results": {"notes": ["The highest energy at which K 3p holds most of the states is −12.02 eV, and the next band begins 9.80 eV above that.", "The rest of the states lies in shells that aren't named, such as most elements' outer s, or in no orbital, as between the atoms. At the conduction-band bottom it is so large that the named shells are a poor description. Most metals' empty p shells aren't projected on, so their neighbours' counts and shares take in part of that weight.", "The remaining notes are on the crystal's structure and ground state.", "The crystal lies 33 meV per atom above another structure of this formula, a measured one (COD 9008650) in space group Fm-3m."]}, "run_times": {"this_property": ["Our DFT code, r²SCAN+rVV10 single point with density of states (2 atoms, 7×7×7 k-mesh, 14×14×14 k-mesh for the density of states): 4 s on 4 vCPUs (AMD EPYC)."]}}